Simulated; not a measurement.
{"formula": "RbLiHfO3", "space_group": "Cmcm", "property": "band gap", "method": {"name": "HSE06, without phonons or spin–orbit coupling, but for the values that name the coupling", "program": "dft", "known_error": "In our tests on crystals other than halides to which it gave 4 to 6 eV, HSE06 missed 14 measured band gaps by 0.4 eV on average, nearly always too narrow, and 28 edges of absorption by as much, either way."}, "notes": ["HSE06's band edges were sought on its k-mesh, at points where the ground state's bands lie at or near their edges, and where its own levels pointed to a narrower gap. So a place that symmetry doesn't fix is usually taken from those bands, and is only rough.", "The change that spin–orbit coupling makes to the gap is from HSE06 made self-consistent with it.", "Coordinates of k are in the reciprocal axes of the conventional cell."], "structure": {"cell": {"a": 3.258, "b": 12.484, "c": 8.36}, "sites": [["Rb", "4c", 0, 0.2717, 0.25], ["Li", "4c", 0, 0.5539, 0.25], ["Hf", "4a", 0, 0, 0], ["O", "4c", 0, 0.9739, 0.25], ["O", "8f", 0, 0.3957, 0.5408]], "relaxed_in": "r²SCAN", "starting_structure": "a calculated one from the Alexandria database"}, "values": {"band_gap_eV": 5.75, "gap_type": "indirect", "valence_top_at": "near k = (0.21, 1, 0.36)", "conduction_bottom_at": "zone-boundary point k = (0.5, 0.5, 0)", "least_direct_gap_eV": 6.06, "least_direct_gap_at": "near k = (0.44, 1, 0)", "band_gap_with_spin_orbit_eV": 5.75, "least_direct_gap_with_spin_orbit_eV": 6.05}, "ground_state": {"method": "r²SCAN", "program": "dft", "energy_above_hull_meV_per_atom": 18, "band_gap_eV": 4.65, "band_gap_with_spin_orbit_eV": 4.65, "magnetic_order": "none"}, "run_times": {"this_property": ["HSE06 single point with band energies, 2 runs (12 atoms, bands at 3 k-points): 11 s (24 k-points) and 17 s (48 k-points) on 16 vCPUs (Intel Xeon).", "HSE06+SOC single point with band energies (12 atoms, 24 k-points, bands at 3 k-points): 75 s on 16 vCPUs (Intel Xeon).", "Together these used 27 vCPU-minutes."]}}